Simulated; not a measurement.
{"formula": "Ba9Sc2Si6O24", "space_group": "R-3", "property": "relaxed structure and formation energy", "method": {"name": "r²SCAN", "program": "dft", "known_error": "On oxides and halides in our tests, it missed measured formation enthalpies by 0.07 eV per atom and volumes by 1% on average. Its competing phases and elements may have used any of our builds. Put on one zero, their energies agreed within 0.13 meV per atom in nine of ten, but about one magnetic run in fifty ended in another state."}, "notes": ["A learned potential took the relaxation's first steps, and DFT finished it. No distortion of lower symmetry was looked for, except any that an order of spins or orbitals brings, so the crystal may be unstable against one.", "The hull is built from a list of measured and predicted phases of these elements, in the same method. Most of those were relaxed by a learned potential and then loosely by DFT, which in a few left the potential's cell as it was.", "In our tests the cohesive energies of 22 transition metals missed by 0.4 eV per atom on average, and a compound carries its elements' errors in proportion.", "A label such as Ba1 counts that element's sites, in the structure's order.", "The formation energy is relative to bcc Ba, hcp Sc (ferromagnetic in r²SCAN, unlike the real metal; the moments lower that metal by about 40 meV per Sc atom), diamond Si and O₂ molecules.", "Our list of phases has no other structure of this formula, so none was compared.", "The relaxed crystal is itself among the listed phases, one from the Materials Project.", "The gap in r²SCAN is typically 20 to 30% too narrow, by our tests."], "structure": {"cell": {"a": 9.882, "c": 21.979}, "sites": [["Ba", "3a", 0, 0, 0], ["Ba", "6c", 0, 0, 0.3364], ["Ba", "18f", 0.0043, 0.3103, 0.5579], ["Sc", "6c", 0, 0, 0.1646], ["Si", "18f", 0.0054, 0.359, 0.4095], ["O", "18f", 0.0046, 0.1986, 0.4263], ["O", "18f", 0.0094, 0.1774, 0.7812], ["O", "18f", 0.01, 0.8334, 0.8944], ["O", "18f", 0.0244, 0.41, 0.3394]], "relaxed_in": "r²SCAN", "before_relaxation": {"source": "a calculated one from the Materials Project", "space_group": "R-3", "cell": {"a": 10, "c": 22.235}, "sites": [["Ba", "3a", 0, 0, 0], ["Ba", "6c", 0, 0, 0.3366], ["Ba", "18f", 0.0047, 0.3105, 0.5581], ["Sc", "6c", 0, 0, 0.1648], ["Si", "18f", 0.0055, 0.3594, 0.4097], ["O", "18f", 0.0049, 0.1993, 0.4263], ["O", "18f", 0.0092, 0.177, 0.7812], ["O", "18f", 0.0102, 0.8333, 0.8941], ["O", "18f", 0.0242, 0.4105, 0.3398]]}}, "values": {"formation_energy_eV_per_atom": -3.332, "energy_above_hull_meV_per_atom": 0, "cohesive_energy_eV_per_atom": 6.32, "band_gap_eV": 4.99, "gap_is_direct": false, "least_direct_gap_eV": 5.12, "density_g_per_cm3": 5.03, "volume_Å3_per_atom": 15.11, "magnetic_order": "none", "dimensions_of_bonding": 3, "is_polar": false, "nearest_neighbours_Å": {"Si–O": 1.6, "Sc–O": 2.08, "Ba–O": 2.57}, "neighbours": {"Ba1": "12 O (6 at 2.88 and 6 at 3.23 Å)", "Ba2": "9 O (3 at 2.77, 3 at 2.84 and 3 at 3.10 Å)", "Ba3": "10 O at 2.57 to 3.16 Å [1 more O at 3.69 Å]", "Sc": "6 O (3 at 2.08 and 3 at 2.14 Å) [ScO₆ octahedron, angles 87 to 94°]", "Si": "4 O at 1.60 to 1.67 Å [SiO₄ tetrahedron, angles 105 to 118°]", "O1": "1 Si at 1.62 Å and 4 Ba at 2.68 to 3.10 Å", "O2 and O3": "1 Si at 1.66 to 1.67 Å, 1 Sc at 2.08 to 2.14 Å (Si–O–Sc 165 to 175°) and 4 Ba at 2.88 to 3.16 Å", "O4": "1 Si at 1.60 Å and 3 Ba (1 at 2.57, 1 at 2.84 and 1 at 3.23 Å)"}, "shortest_distances_of_other_pairs_Å": {"Ba–Si": 3.3, "Ba–Sc": 3.61, "Sc–Si": 3.75, "Ba–Ba": 3.83}, "lowest_mixture_of_other_formulas": [{"formula": "Ba2SiO4", "space_group": "Pnma", "share_of_atoms": 0.512, "formation_energy_eV_per_atom": -3.263, "structure_is_from": "the Materials Project"}, {"formula": "BaSiO3", "space_group": "C2/c", "share_of_atoms": 0.366, "formation_energy_eV_per_atom": -3.243, "structure_is_from": "the Materials Project"}, {"formula": "Sc2O3", "space_group": "Ia-3", "share_of_atoms": 0.122, "formation_energy_eV_per_atom": -3.857, "structure_is_from": "the Materials Project"}], "energy_above_that_mixture_meV_per_atom": -4}, "notes_on_the_results": {"notes": ["Through its 12 O, Ba1 shares faces with 6 Ba and 2 Sc, edges with 6 Si, and corners with 12 Ba. Through its 9 O, Ba2 shares faces with 3 Ba and 1 Sc, edges with 3 Ba and 3 Si, and corners with 9 Ba and 3 Si. Through its 10 O, Ba3 shares faces with 5 Ba, 2 Sc and 1 Si, edges with 1 Ba and 3 Si, and corners with 9 Ba and 1 Si. Through its 6 O, Sc shares faces with 8 Ba, and corners with 6 Si. Through its 4 O, Si shares a face with 1 Ba, edges with 5 Ba, and corners with 2 Ba and 2 Sc.", "No moments survive from a start with parallel spins.", "The band gap is indirect, from the zone-boundary point k = (0, 0.5, 1) to Γ. The least direct gap lies at a point near k = (0, 0.33, 1.17). Here k is in the reciprocal axes of the conventional cell."]}, "run_times": {"relaxation_and_ground_state": ["The learned potential PET-MAD, first guess at the structure, which DFT may not use (41 atoms): 17 s on 4 vCPUs (AMD EPYC).", "r²SCAN single point (41 atoms, 3×3×3 k-mesh, spin-polarised): 3 s on one H100 GPU.", "r²SCAN single point (41 atoms, 4×4×4 k-mesh): 35 s on 4 vCPUs (Intel Xeon Platinum 8488C).", "r²SCAN relaxation (41 atoms, 3×3×3 k-mesh, 5 steps): 50 s on 4 vCPUs (Intel Xeon Platinum 8488C).", "r²SCAN single point with band energies, 2 runs (41 atoms, 3×3×3 k-mesh): 16 s (bands at 38 k-points) and 19 s (bands at 51 k-points) on 16 vCPUs (AMD EPYC).", "Together these used 16 vCPU-minutes and 3 s of an H100."]}}